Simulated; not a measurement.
{"formula": "Na2HfCl6", "space_group": "R-3", "property": "orbital make-up of the electronic states", "method": {"name": "r²SCAN+rVV10, with Löwdin's projections of the states", "program": "our DFT code", "known_error": "In our tests on 61 crystals, our DFT code and VASP agreed within 0.05 eV on a centre and 1 point on a share nine times in ten, but another choice of orbitals often changes a share by 10 to 60% of itself, and typically moves a centre by 0.1 eV, or by 0.3 for an early metal's d and 0.7 for a metal's p."}, "notes": ["Our DFT code projects the states on free atoms' orbitals, made orthogonal by Löwdin's method, and our own script averages over energy, so counts and shares are approximate.", "A shell's centre is the mean energy of the middle 80% of its filled states, over all its element's atoms, and its marks are the means around their 10% and 90% points. Its count includes its share of the bonds, so a formally empty shell has one too.", "Energies are from the valence-band top, and states are counted down to −17 eV. A shell may have gaps between its marks, so its centre is a mean and needn't be a level. Weight in a distant band can pull a mark far out, and the centre too.", "The shares of the highest filled and the lowest empty state are means over any states that are degenerate with them. Those within 0.3 eV can differ, since a flatter band nearby can outweigh that state.", "The rest of the states lies in shells that aren't named, such as most elements' outer s, or in no orbital, as between the atoms. Most metals' empty p shells aren't projected on, so their neighbours' counts and shares take in part of that weight.", "These states are calculated without spin–orbit coupling, which would split Hf 5d.", "The remaining notes are on the crystal's structure and ground state.", "The gap of a halide in r²SCAN+rVV10 is typically 25 to 35% too narrow, by our tests."], "values": {"filled_shells": {"Hf 5d": {"electrons_per_atom": 2.4, "centre_eV": null, "lower_mark_eV": null, "upper_mark_eV": -1.7}, "Cl 3p": {"electrons_per_atom": 5.5, "centre_eV": -1.33, "lower_mark_eV": -2.6, "upper_mark_eV": -0.3}}, "shares_within_0.3_eV_of_the_valence_band_top_percent": {"Cl 3p": 99, "the rest": 1}, "shares_within_0.3_eV_of_the_conduction_band_bottom_percent": {"Hf 5d": 76, "Cl 3p": 17, "the rest": 7}, "shares_of_the_highest_filled_state_percent": {"Cl 3p": 99, "the rest": 1}, "shares_of_the_lowest_empty_state_percent": {"Hf 5d": 76, "Cl 3p": 13, "the rest": 11}}, "structure": {"cell": {"a": 6.774, "c": 17.203}, "sites": [["Na", "6c", 0, 0, 0.3241], ["Hf", "3a", 0, 0, 0], ["Cl", "18f", -0.0168, 0.2889, 0.9182]], "relaxed_in": "r²SCAN+rVV10", "starting_structure": "a calculated one, made by putting other elements into a structure from the Materials Project or the Crystallography Open Database and relaxing it with the learned potential PET-OMat"}, "ground_state": {"method": "r²SCAN+rVV10", "program": "our DFT code", "energy_above_hull_meV_per_atom": 8, "magnetic_order": "none"}, "notes_on_the_results": {"notes": ["Part of Hf 5d lies far down, among the s bands, which pull its lower mark down to −13.5 eV, and can pull its centre too, which comes out at −3.47 eV, so neither is given as a value.", "The remaining notes are on the crystal's structure and ground state.", "The crystal lies 8 meV per atom above another structure of this formula, one from OQMD in space group P2_1/c."]}, "run_times": {"this_property": ["Our DFT code, r²SCAN+rVV10 single point with density of states (9 atoms, 5×5×5 k-mesh, 10×10×10 k-mesh for the density of states): 11 s on 16 vCPUs (AMD EPYC)."]}}